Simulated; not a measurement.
{"formula": "C12H9BrN4O", "space_group": "P-1", "property": "band gap", "method": {"name": "HSE06, without phonons or spin–orbit coupling, but for the values that name the coupling", "program": "dft", "known_error": ""}, "notes": ["HSE06's band edges were sought on its k-mesh, at points where the ground state's bands lie at or near their edges, and where its own levels pointed to a narrower gap. So a place that symmetry doesn't fix is usually taken from those bands, and is only rough.", "Coordinates of k are in the reciprocal axes of the conventional cell."], "caution": "The crystal's structure or ground state is in some doubt; see the notes after the results.", "values": {"band_gap_eV": 3.1, "gap_type": "indirect", "valence_top_at": "near k = (0.05, 0.29, −0.46)", "conduction_bottom_at": "zone-boundary point k = (0.5, 0.5, 0)", "least_direct_gap_eV": 3.15, "least_direct_gap_at": "near k = (0.46, 0.33, 0.08)", "band_gap_with_spin_orbit_eV": 3.1}, "structure": {"cell": {"a": 5.796, "b": 7.73, "c": 12.692, "alpha": 91.5, "beta": 83.13, "gamma": 78.4}, "sites": [["C", "2i", 0.0332, 0.0171, 0.2734], ["C", "2i", -0.0316, 0.4845, 0.2898], ["C", "2i", 0.0852, 0.9281, 0.3639], ["C", "2i", 0.1722, 0.1303, 0.0991], ["C", "2i", 0.2151, 0.0379, 0.1948], ["C", "2i", 0.1642, 0.4123, 0.3397], ["C", "2i", 0.2134, 0.5724, 0.158], ["C", "2i", 0.248, 0.6684, 0.0585], ["C", "2i", 0.3214, 0.8618, 0.3762], ["C", "2i", 0.4512, 0.97, 0.2094], ["C", "2i", 0.4102, 0.4955, 0.2066], ["C", "2i", 0.5051, 0.8814, 0.2995], ["H", "2i", 0.1096, 0.302, 0.9448], ["H", "2i", 0.0557, 0.087, 0.575], ["H", "2i", 0.2101, 0.5238, 0.6763], ["H", "2i", 0.1492, 0.9249, 0.7357], ["H", "2i", 0.1416, 0.3487, 0.4144], ["H", "2i", 0.3291, 0.1523, 0.0488], ["H", "2i", 0.3127, 0.1724, 0.69], ["H", "2i", 0.412, 0.5004, 0.8295], ["H", "2i", 0.4071, 0.0106, 0.8505], ["O", "2i", 0.4425, 0.6951, 0.0222], ["N", "2i", -0.0073, 0.5654, 0.1991], ["N", "2i", 0.0384, 0.8131, 0.9251], ["N", "2i", 0.0434, 0.7232, 0.0156], ["N", "2i", 0.3854, 0.4163, 0.2981], ["Br", "2i", 0.3984, 0.7467, 0.5013]], "relaxed_in": "r²SCAN+rVV10", "starting_structure": "a measured one from the Crystallography Open Database"}, "ground_state": {"method": "r²SCAN+rVV10", "program": "dft", "energy_above_hull_meV_per_atom": 319, "band_gap_eV": 2.33, "magnetic_order": "none"}, "notes_on_the_results": {"notes": ["Spin–orbit coupling doesn't change the gap in r²SCAN on this structure, and so is taken not to change HSE06's.", "The remaining notes are on the crystal's structure and ground state.", "The crystal's relaxation moved far from the starting structure.", "Its volume ends 7% smaller and its cell's c ends 10% shorter than in the measured structure from which it began. The calculation leaves out thermal and zero-point expansion."]}, "run_times": {"this_property": ["HSE06 single point with band energies (54 atoms, 18 k-points, bands at 9 k-points): 20 s on 32 vCPUs (AMD EPYC).", "r²SCAN single point, 2 runs (54 atoms): 11 s (18 k-points) and 20 s (80 k-points) on 16 vCPUs (Intel Xeon).", "r²SCAN single point with band energies, 3 runs (54 atoms, 18 k-points): from 8 s (bands at 15 k-points) to 70 s (bands at 82 k-points) on 16 vCPUs (Intel Xeon), summing to 1.8 min.", "r²SCAN+SOC single point with band energies (54 atoms, 18 k-points, with a search for the band edges over many further k-points): 36 s on 16 vCPUs (Intel Xeon).", "Together these used 57 vCPU-minutes.", "Of these, the runs added for a study of the band edges with spin–orbit coupling (methods run: r²SCAN, r²SCAN+SOC) used 46 vCPU-minutes.", "A calculation may also rest on runs that weren't added for it."]}}